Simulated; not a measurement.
{"formula": "BN", "space_group": "P6_3/mmc", "property": "a calculation that gave no result", "of": {"calculation": "a search for hops corrected by DFT", "settings": {"ion": "N", "by": "interstitial", "charge": 0, "directions": 1}}, "method": {"name": "a search for hops corrected by DFT, for the crystal as relaxed in r²SCAN+rVV10", "program": "UPET 0.3.1, and the DFT code"}, "notes": ["The remaining notes are on the crystal's structure and ground state.", "The gap in r²SCAN+rVV10 is typically 20 to 30% too narrow, by our tests."], "structure": {"cell": {"a": 2.501, "c": 6.525}, "sites": [["B", "2c", "1/3", "2/3", 0.25], ["N", "2d", "1/3", "2/3", 0.75]], "relaxed_in": "r²SCAN+rVV10", "starting_structure": "a measured one from the Crystallography Open Database"}, "ground_state": {"method": "r²SCAN+rVV10", "program": "dft", "energy_above_hull_meV_per_atom": 0, "magnetic_order": "none"}, "notes_on_the_results": {"notes": ["No barrier is given for interstitial N in a neutral cell, since DFT didn't settle the saddle in 10 steps from the learned potential's structure. The search ran in the learned potential PET-MAD, in a supercell of 48 atoms that repeats every 8.2 Å, with the crystal's lattice held. The supercell is neutral, but its interstitial may pass charge to the crystal's bands, and a real one may be charged. As the potential relaxes it in this supercell, without DFT, the interstitial can rest in several forms. Form A is a pair of N atoms 1.56 Å apart that share one N site. Form B, which is 0.56 eV higher, is at (0.53, 0.05, 0.02), with 2 B at 1.44 to 1.53 Å and 1 N at 1.55 Å. Energies are counted from the interstitial's lowest form, and the potential's values, in the same supercell, are in brackets. Those, and the lengths of the hops, come from structures that the potential relaxed and DFT didn't. The interstitial's hop calculated in r²SCAN+rVV10 is one from form A to form B, in which 2 atoms move together, by 0.94 and 0.78 Å, with its saddle at 0.34 eV (0.81). DFT's steps broke off before they had settled the saddle at 0.34 eV, so that energy is only the last step's, and is no result. The potential's own energies, on structures that it relaxed and DFT didn't, give 0.81 eV in this supercell. Taken as they stand, DFT's give a path in all three directions at 0.34 eV. That figure comes from a run that broke down, so it is no result. For such a defect a potential can be much farther from DFT than for a simple ion in a salt. In the supercell the potential has 0.81 eV for the saddle that limits its own easiest path, and on the same structures, with no atom moved, a second potential, PET-OMat, has 0.77 eV."]}, "run_times": {"this_calculation": ["The learned potential PET-MAD, relaxations and nudged elastic bands for an interstitial's hops (49 atoms, at least 2 paths, minima and saddles relaxed again with 289 atoms): 4.9 min on 16 vCPUs (Intel Xeon).", "The learned potential PET-MAD, finite-difference Hessian to precondition DFT's steps, 2 runs (49 atoms): 34 to 36 s each on 4 vCPUs (AMD EPYC).", "r²SCAN+rVV10 single point, 13 runs (49 atoms, 1 k-point, spin-polarised): 80 s to 3.1 min each on 4 vCPUs, summing to 30 min.", "Together these used 3.4 vCPU-hours."]}}